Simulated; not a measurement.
{"formula": "LaYIn2", "space_group": "Fm-3m", "property": "Bader charges", "method": {"name": "r²SCAN, with Bader's analysis of the density", "program": "our DFT code", "known_error": "In our tests on over 100 crystals, our DFT code's and VASP's mean charges of an element differed by 0.01 e in the median, and by about 0.3 e at most, in perchlorates, where our DFT code's match a calculation with all the electrons."}, "notes": ["A Bader charge is not an oxidation state: in a salt it's usually smaller, and in an alloy it also counts how the atoms share the space.", "Our own script averages the atoms' charges, and gives any maximum of the density on a bond between two like atoms of a non-metal or metalloid to those atoms.", "Electrons between the atoms, as in an electride, count as an atom's unless the density has a maximum there."], "values": {"mean_charges_e": {"La": 1.15, "Y": 1.44, "In": -1.29}, "mean_basin_volumes_Å3": {"La": 25.4, "Y": 19.4, "In": 35.0}}, "structure": {"cell": {"a": 7.719}, "sites": [["La", "4a", 0, 0, 0], ["Y", "4b", 0.5, 0.5, 0.5], ["In", "8c", 0.25, 0.25, 0.25]], "relaxed_in": "r²SCAN", "starting_structure": "a calculated one from the Alexandria database"}, "ground_state": {"method": "r²SCAN", "program": "our DFT code", "energy_above_hull_meV_per_atom": 28, "magnetic_order": "none"}, "run_times": {"this_property": ["Our DFT code, r²SCAN single point with Bader charges (4 atoms, 12×12×12 k-mesh): 7 s on 4 vCPUs (AMD EPYC)."]}}